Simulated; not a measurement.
{"formula": "Ni2HfSn", "space_group": "Fm-3m", "property": "pair of antisites", "of": {"defect": "Hf and Sn on each other's sites", "charge": 0}, "method": {"name": "r²SCAN supercell, relaxed in a fixed cell", "program": "dft", "known_error": "It wasn't checked against measurement; in our tests larger cells changed it by up to 0.52 eV, and may change it by more where the two atoms aren't neighbours or leave their sites."}, "notes": ["Two nearby atoms of unlike elements, from among Hf, Ni and Sn, were exchanged in a supercell of 64 atoms that repeats every 10.8 Å, and all atoms were relaxed in the fixed cell.", "The values leave out spin–orbit coupling.", "The remaining notes are on the crystal's structure and ground state.", "A real form can lie above another if it is made at high pressure or temperature. DFT can also misrank two forms, as r²SCAN puts rutile above anatase, and hcp Co above bcc."], "structure": {"cell": {"a": 6.227}, "sites": [["Ni", "8c", 0.25, 0.25, 0.25], ["Hf", "4a", 0, 0, 0], ["Sn", "4b", 0.5, 0.5, 0.5]], "relaxed_in": "r²SCAN", "starting_structure": "a measured one from the Crystallography Open Database"}, "values": {"energy_to_exchange_two_nearby_atoms_eV": 2.79}, "ground_state": {"method": "r²SCAN", "program": "dft", "energy_above_hull_meV_per_atom": 71, "magnetic_order": "none"}, "notes_on_the_results": {"notes": ["The cheapest pair that stays exchanged is Hf–Sn (3.11 Å), whose exchange takes 2.79 eV.", "The mean distance to the atoms that were nearest to each site goes from 2.70 to 2.70 Å with Sn on Hf's site (8 Ni) and from 2.70 to 2.58 Å with Hf on Sn's site (8 Ni).", "The final run's finer k-points raised the swap's energy by 0.11 eV, which is included. A learned potential (PET-OMat) gave DFT its first guesses, and found no other low minimum by pushing the atoms around this pair, leaving aside any in which it goes back. Also relaxed: Ni–Sn (2.70 Å), 0.04 eV higher; Hf–Ni (5.16 Å), 1.65 eV higher. Hf–Ni (2.70 Å) doesn't count, since on relaxing one of the two atoms goes back to its own site.", "The remaining notes are on the crystal's structure and ground state.", "Another structure of this formula, one from OQMD in space group P6_3/mmc, lies 25 meV per atom below the crystal."]}, "run_times": {"this_property": ["The learned potential PET-OMat, relaxations of a supercell with an antisite pair, 2 runs (64 atoms): 19 s (1 defect position) and 23 s (3 defect positions) on 16 vCPUs (Intel Xeon).", "r²SCAN relaxation in a fixed cell, 6 runs (64 atoms, 3×3×3 k-mesh): from 63 s (5 steps) to 3.5 min (8 steps) on 16 vCPUs (AMD EPYC), summing to 11 min.", "r²SCAN single point, 11 runs (64 atoms): from 88 s (3×3×3 k-mesh, spin-polarised) to 7.3 min (6×6×6 k-mesh) on 16 vCPUs (AMD EPYC), summing to 39 min.", "r²SCAN single point, 2 runs (4 atoms): 5 s (432 k-points) and 10 s (3,456 k-points) on 4 vCPUs (AMD EPYC).", "Together these used 13 vCPU-hours.", "Its runs, timed or not, include those on the perfect crystal."]}}